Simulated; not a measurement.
{"formula": "CaMgTe2", "space_group": "R-3m", "property": "Bader charges", "method": {"name": "r²SCAN+rVV10, with Bader's analysis of the density", "program": "our DFT code", "known_error": "In our tests on over 100 crystals, our DFT code's and VASP's mean charges of an element differed by 0.01 e in the median, and by about 0.3 e at most, in perchlorates, where our DFT code's match a calculation with all the electrons."}, "notes": ["A Bader charge is not an oxidation state: in a salt it's usually smaller, and in an alloy it also counts how the atoms share the space.", "Our own script averages the atoms' charges, and gives any maximum of the density on a bond between two like atoms of a non-metal or metalloid to those atoms.", "The values leave out spin–orbit coupling.", "The remaining notes are on the crystal's structure and ground state.", "The gap in r²SCAN+rVV10 is typically 20 to 30% too narrow, by our tests.", "With spin–orbit coupling a gap in r²SCAN+rVV10 is usually too narrow, so it needn't be nearer the real one than the gap without."], "structure": {"cell": {"a": 4.335, "c": 21.322}, "sites": [["Ca", "3a", 0, 0, 0], ["Mg", "3b", 0, 0, 0.5], ["Te", "6c", 0, 0, 0.2436]], "relaxed_in": "r²SCAN+rVV10", "starting_structure": "a calculated one from the Alexandria database"}, "values": {"mean_charges_e": {"Ca": 1.46, "Mg": 1.65, "Te": -1.56}, "mean_basin_volumes_Å3": {"Ca": 14.6, "Mg": 6.9, "Te": 47.1}}, "ground_state": {"method": "r²SCAN+rVV10", "program": "our DFT code", "energy_above_hull_meV_per_atom": 34, "magnetic_order": "none"}, "run_times": {"this_property": ["Our DFT code, r²SCAN+rVV10 single point with Bader charges (4 atoms, 392 k-points): 8 s on 4 vCPUs (AMD EPYC)."]}}